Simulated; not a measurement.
{"series": "Ions by the loss of NEtMe from M(NHMe)(NEtMe), in the gas", "what_changes": "the central atom, M", "about": "These values are gathered from the members' own records, and the series may have further members that aren't given here. A pair of members is compared in the methods that have both. The methods disagree on it if two put it in opposite orders, each by more than any stated margin, and it's otherwise too close to tell if one is within that margin. Signs are counted likewise. A percentage is null where the mean size is within the margin. Agreement between methods doesn't show that they're right.", "quantities": [{"quantity": "the threshold at 0 K of dissociative attachment, with the electron on what is lost, in eV", "methods_and_checks": ["A threshold is the least energy that an electron has to bring for the parts at rest, with no barrier or resonance calculated, and a negative one means that the step gives out energy. Single points in PySCF, in a triple-zeta basis with diffuse functions (quadruple zeta for CCSD(T)), on ωB97X-D3(BJ) structures, with a shared spin–orbit shift and, unless the value is vertical, zero-point energy. A member may never have been made. Each ion has the lowest form that any start reached. Other isomers weren't searched for, and may lie lower. Thresholds of attachment aren't checked against measurements."], "members": [{"member": "e⁻ + Mg(NHMe)(NEtMe) → Mg(NHMe) + NEtMe⁻", "ωB97M-V": 2.43, "PBE0-D3(BJ)": 2.24, "r²SCAN-D4": 2.16, "B2GP-PLYP-D3(BJ)": 2.36, "CCSD(T)": 2.42}, {"member": "e⁻ + Ge(NHMe)(NEtMe) → Ge(NHMe) + NEtMe⁻", "ωB97M-V": 2.43, "PBE0-D3(BJ)": 2.41, "r²SCAN-D4": 2.32, "B2GP-PLYP-D3(BJ)": 2.51, "CCSD(T)": 2.49}, {"member": "e⁻ + Sn(NHMe)(NEtMe) → Sn(NHMe) + NEtMe⁻", "ωB97M-V": 2.03, "PBE0-D3(BJ)": 2.01, "r²SCAN-D4": 1.93, "B2GP-PLYP-D3(BJ)": 2.11, "CCSD(T)": 2.1}, {"member": "e⁻ + S(NHMe)(NEtMe) → S(NHMe) + NEtMe⁻", "ωB97M-V": 1.54, "PBE0-D3(BJ)": 1.51, "r²SCAN-D4": 1.32, "B2GP-PLYP-D3(BJ)": 1.47, "CCSD(T)": 1.53}, {"member": "e⁻ + Se(NHMe)(NEtMe) → Se(NHMe) + NEtMe⁻", "ωB97M-V": 1.25, "PBE0-D3(BJ)": 1.25, "r²SCAN-D4": 1.09, "B2GP-PLYP-D3(BJ)": 1.26, "CCSD(T)": 1.32}, {"member": "e⁻ + Te(NHMe)(NEtMe) → Te(NHMe) + NEtMe⁻", "ωB97M-V": 1.19, "PBE0-D3(BJ)": 1.19, "r²SCAN-D4": 1.02, "B2GP-PLYP-D3(BJ)": 1.22, "CCSD(T)": 1.26}], "agreement": {"margin": 0.05, "all methods": {"on_each_member's_sign": {"agree": 6, "disagree": 0}, "on_each_pair's_order": {"agree": 13, "disagree": 0, "too_close_to_tell": 2}}, "PBE0-D3(BJ) against ωB97M-V": {"on_each_member's_sign": {"agree": 6, "disagree": 0}, "on_each_pair's_order": {"agree": 14, "disagree": 0, "too_close_to_tell": 1}, "mean_difference": -0.0433, "mean_absolute_difference_as_percent_of_the_mean_size": 2.4, "mean_absolute_difference_in_changes_between_members_as_percent_of_their_mean_size": 10.2}, "r²SCAN-D4 against ωB97M-V": {"on_each_member's_sign": {"agree": 6, "disagree": 0}, "on_each_pair's_order": {"agree": 14, "disagree": 0, "too_close_to_tell": 1}, "mean_difference": -0.172, "mean_absolute_difference_as_percent_of_the_mean_size": 9.5, "mean_absolute_difference_in_changes_between_members_as_percent_of_their_mean_size": 11.6}, "B2GP-PLYP-D3(BJ) against ωB97M-V": {"on_each_member's_sign": {"agree": 6, "disagree": 0}, "on_each_pair's_order": {"agree": 13, "disagree": 0, "too_close_to_tell": 2}, "mean_difference": 0.01, "mean_absolute_difference_as_percent_of_the_mean_size": 3.1, "mean_absolute_difference_in_changes_between_members_as_percent_of_their_mean_size": 11.9}, "CCSD(T) against ωB97M-V": {"on_each_member's_sign": {"agree": 6, "disagree": 0}, "on_each_pair's_order": {"agree": 14, "disagree": 0, "too_close_to_tell": 1}, "mean_difference": 0.0417, "mean_absolute_difference_as_percent_of_the_mean_size": 2.7, "mean_absolute_difference_in_changes_between_members_as_percent_of_their_mean_size": 6.4}}}, {"quantity": "the threshold at 0 K of dissociative ionisation, in eV", "methods_and_checks": ["A threshold is the least energy that an electron has to bring for the parts at rest, with no barrier or resonance calculated, and a negative one means that the step gives out energy. Single points in PySCF, in a triple-zeta basis with diffuse functions (quadruple zeta for CCSD(T)), on ωB97X-D3(BJ) structures, with a shared spin–orbit shift and, unless the value is vertical, zero-point energy. A member may never have been made. Each ion has the lowest form that any start reached. Other isomers weren't searched for, and may lie lower. The check that follows covers only the members that are marked as within it. On 16 measured thresholds of dissociative ionisation (of halomethanes, three hydrides and three carbonyls), ωB97M-V is off by a mean of 0.25 eV (2.1%), which passes the limit of 3% that was set beforehand, as do its trends."], "members": [{"member": "e⁻ + Mg(NHMe)(NEtMe) → Mg(NHMe)⁺ + NEtMe + 2 e⁻", "ωB97M-V": 9.91, "PBE0-D3(BJ)": 9.85, "r²SCAN-D4": 9.78, "B2GP-PLYP-D3(BJ)": 9.95, "CCSD(T)": 10.05}, {"member": "e⁻ + Ge(NHMe)(NEtMe) → Ge(NHMe)⁺ + NEtMe + 2 e⁻", "ωB97M-V": 9.58, "PBE0-D3(BJ)": 9.61, "r²SCAN-D4": 9.6, "B2GP-PLYP-D3(BJ)": 9.69, "CCSD(T)": 9.77}, {"member": "e⁻ + Sn(NHMe)(NEtMe) → Sn(NHMe)⁺ + NEtMe + 2 e⁻", "ωB97M-V": 9.05, "PBE0-D3(BJ)": 9.0, "r²SCAN-D4": 9.0, "B2GP-PLYP-D3(BJ)": 9.09, "CCSD(T)": 9.19}, {"member": "e⁻ + S(NHMe)(NEtMe) → S(NHMe)⁺ + NEtMe + 2 e⁻", "ωB97M-V": 10.21, "PBE0-D3(BJ)": 10.27, "r²SCAN-D4": 10.09, "B2GP-PLYP-D3(BJ)": 10.17, "CCSD(T)": 10.2}, {"member": "e⁻ + Se(NHMe)(NEtMe) → Se(NHMe)⁺ + NEtMe + 2 e⁻", "ωB97M-V": 9.91, "PBE0-D3(BJ)": 9.91, "r²SCAN-D4": 9.73, "B2GP-PLYP-D3(BJ)": 9.85, "CCSD(T)": 9.9}, {"member": "e⁻ + Te(NHMe)(NEtMe) → Te(NHMe)⁺ + NEtMe + 2 e⁻", "note": "The triplet of Te(NHMe)⁺ lies too close to its singlet to be sure of its spin. In ωB97M-V, Te(NHMe)⁺ is a mixture of spins (⟨S²⟩ is 0.38, against 0.00 for a pure singlet), and no energy is corrected for that.", "ωB97M-V": 9.53, "PBE0-D3(BJ)": 9.44, "r²SCAN-D4": 9.25, "B2GP-PLYP-D3(BJ)": 9.5, "CCSD(T)": 9.55}], "agreement": {"margin": 0.05, "all methods": {"on_each_member's_sign": {"agree": 6, "disagree": 0}, "on_each_pair's_order": {"agree": 13, "disagree": 1, "too_close_to_tell": 1}}, "PBE0-D3(BJ) against ωB97M-V": {"on_each_member's_sign": {"agree": 6, "disagree": 0}, "on_each_pair's_order": {"agree": 13, "disagree": 0, "too_close_to_tell": 2}, "mean_difference": -0.0183, "mean_absolute_difference_as_percent_of_the_mean_size": 0.5, "mean_absolute_difference_in_changes_between_members_as_percent_of_their_mean_size": 14.7}, "r²SCAN-D4 against ωB97M-V": {"on_each_member's_sign": {"agree": 6, "disagree": 0}, "on_each_pair's_order": {"agree": 13, "disagree": 0, "too_close_to_tell": 2}, "mean_difference": -0.123, "mean_absolute_difference_as_percent_of_the_mean_size": 1.3, "mean_absolute_difference_in_changes_between_members_as_percent_of_their_mean_size": 26.1}, "B2GP-PLYP-D3(BJ) against ωB97M-V": {"on_each_member's_sign": {"agree": 6, "disagree": 0}, "on_each_pair's_order": {"agree": 13, "disagree": 0, "too_close_to_tell": 2}, "mean_difference": 0.01, "mean_absolute_difference_as_percent_of_the_mean_size": 0.5, "mean_absolute_difference_in_changes_between_members_as_percent_of_their_mean_size": 16.0}, "CCSD(T) against ωB97M-V": {"on_each_member's_sign": {"agree": 6, "disagree": 0}, "on_each_pair's_order": {"agree": 13, "disagree": 0, "too_close_to_tell": 2}, "mean_difference": 0.0783, "mean_absolute_difference_as_percent_of_the_mean_size": 0.9, "mean_absolute_difference_in_changes_between_members_as_percent_of_their_mean_size": 21.6}}}, {"quantity": "the threshold at 0 K of dissociative attachment, with the electron on what remains, in eV", "methods_and_checks": ["A threshold is the least energy that an electron has to bring for the parts at rest, with no barrier or resonance calculated, and a negative one means that the step gives out energy. Single points in PySCF, in a triple-zeta basis with diffuse functions (quadruple zeta for CCSD(T)), on ωB97X-D3(BJ) structures, with a shared spin–orbit shift and, unless the value is vertical, zero-point energy. A member may never have been made. Each ion has the lowest form that any start reached. Other isomers weren't searched for, and may lie lower. Thresholds of attachment aren't checked against measurements."], "members": [{"member": "e⁻ + Mg(NHMe)(NEtMe) → Mg(NHMe)⁻ + NEtMe", "ωB97M-V": 1.88, "PBE0-D3(BJ)": 1.71, "r²SCAN-D4": 1.71, "B2GP-PLYP-D3(BJ)": 1.95, "CCSD(T)": 1.94}, {"member": "e⁻ + Ge(NHMe)(NEtMe) → Ge(NHMe)⁻ + NEtMe", "note": "The singlet of Ge(NHMe)⁻ lies too close to its triplet to be sure of its spin.", "ωB97M-V": 2.82, "PBE0-D3(BJ)": 2.61, "r²SCAN-D4": 2.46, "B2GP-PLYP-D3(BJ)": 2.91, "CCSD(T)": 2.88}, {"member": "e⁻ + Sn(NHMe)(NEtMe) → Sn(NHMe)⁻ + NEtMe", "ωB97M-V": 2.06, "PBE0-D3(BJ)": 1.88, "r²SCAN-D4": 1.75, "B2GP-PLYP-D3(BJ)": 2.18, "CCSD(T)": 2.13}, {"member": "e⁻ + S(NHMe)(NEtMe) → S(NHMe)⁻ + NEtMe", "ωB97M-V": 1.02, "PBE0-D3(BJ)": 1.04, "r²SCAN-D4": 0.85, "B2GP-PLYP-D3(BJ)": 1.02, "CCSD(T)": 1.01}, {"member": "e⁻ + Se(NHMe)(NEtMe) → Se(NHMe)⁻ + NEtMe", "ωB97M-V": 0.48, "PBE0-D3(BJ)": 0.48, "r²SCAN-D4": 0.32, "B2GP-PLYP-D3(BJ)": 0.53, "CCSD(T)": 0.52}, {"member": "e⁻ + Te(NHMe)(NEtMe) → Te(NHMe)⁻ + NEtMe", "ωB97M-V": 0.2, "PBE0-D3(BJ)": 0.19, "r²SCAN-D4": 0.03, "B2GP-PLYP-D3(BJ)": 0.29, "CCSD(T)": 0.27}], "agreement": {"margin": 0.05, "all methods": {"on_each_member's_sign": {"agree": 5, "disagree": 0, "too_close_to_tell": 1}, "on_each_pair's_order": {"agree": 14, "disagree": 0, "too_close_to_tell": 1}}, "PBE0-D3(BJ) against ωB97M-V": {"on_each_member's_sign": {"agree": 6, "disagree": 0}, "on_each_pair's_order": {"agree": 15, "disagree": 0}, "mean_difference": -0.0917, "mean_absolute_difference_as_percent_of_the_mean_size": 7.0, "mean_absolute_difference_in_changes_between_members_as_percent_of_their_mean_size": 9.9}, "r²SCAN-D4 against ωB97M-V": {"on_each_member's_sign": {"agree": 5, "disagree": 0, "too_close_to_tell": 1}, "on_each_pair's_order": {"agree": 14, "disagree": 0, "too_close_to_tell": 1}, "mean_difference": -0.223, "mean_absolute_difference_as_percent_of_the_mean_size": 15.8, "mean_absolute_difference_in_changes_between_members_as_percent_of_their_mean_size": 7.6}, "B2GP-PLYP-D3(BJ) against ωB97M-V": {"on_each_member's_sign": {"agree": 6, "disagree": 0}, "on_each_pair's_order": {"agree": 15, "disagree": 0}, "mean_difference": 0.07, "mean_absolute_difference_as_percent_of_the_mean_size": 5.0, "mean_absolute_difference_in_changes_between_members_as_percent_of_their_mean_size": 4.0}, "CCSD(T) against ωB97M-V": {"on_each_member's_sign": {"agree": 6, "disagree": 0}, "on_each_pair's_order": {"agree": 15, "disagree": 0}, "mean_difference": 0.0483, "mean_absolute_difference_as_percent_of_the_mean_size": 3.7, "mean_absolute_difference_in_changes_between_members_as_percent_of_their_mean_size": 2.6}}}]}